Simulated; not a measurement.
{"formula": "CaFeAmO4", "space_group": "Cmc2_1", "property": "relaxed structure and formation energy", "method": {"name": "r²SCAN+U (U = 2.5 eV on Fe)", "program": "dft", "known_error": "On oxides and halides with a U in our tests, it missed measured formation enthalpies by 0.03 eV per atom and volumes by 1% on average."}, "notes": ["DFT took every step of the relaxation. No distortion of lower symmetry was looked for, except any that an order of spins or orbitals brings, so the crystal may be unstable against one.", "The values with spin–orbit coupling rest on a further run, with no atom moved and the spins started along c. All the others leave it out. With Pa to Cm we haven't tested the coupling's effect on the formation energy against measurement, and it can differ much between functionals and between programs.", "The hull is built from a list of measured and predicted phases of these elements, in the same method. Most of those were relaxed by a learned potential and then loosely by DFT, which in a few left the potential's cell as it was.", "The energies of the metals with a U, and of O₂, F₂ and Cl₂, each have a shift that is fitted to measured formation enthalpies.", "The density takes Am's mass number as 243.", "A label such as O1 counts that element's sites, in the structure's order.", "Our list of phases has no other structure of this formula, so none was compared.", "Nearly all the compounds of Am from which the hull is built are copies of like elements' compounds, so a missing competing phase is likelier than usual.", "A partly filled 5f shell has several states in r²SCAN, and a calculation can end in one that is up to 0.1 eV per atom above the lowest, with another gap and another ranking of the magnetic orders. In our tests against measurement, r²SCAN bound trivalent americium too weakly, by about 0.8 eV for each Am atom, and tetravalent by 0.4. So it can make americium divalent where it really isn't.", "The moments on americium are the spins alone, without the orbital moment. In trivalent americium, the usual kind, the orbital moment cancels the spin, so americium may really have no moment.", "Americium has no stable isotope, so this crystal is radioactive.", "Its two gaps alone don't show whether spin–orbit coupling has inverted the bands.", "With spin–orbit coupling a gap in r²SCAN+U is usually too narrow, unless the bands are inverted, so it needn't be nearer the real one than the gap without.", "r²SCAN+U can choose the wrong magnetic order, or give one to a crystal that really has none."], "caution": "Some of these results are doubtful; see the notes after them.", "structure": {"cell": {"a": 5.408, "b": 11.859, "c": 5.594}, "sites": [["Ca", "4a", 0, 0.1043, 0], ["Fe", "4a", 0, 0.2459, 0.4806], ["Am", "4a", 0, 0.3884, 0.9617], ["O", "4a", 0, 0.0795, 0.4144], ["O", "4a", 0, 0.4251, 0.5569], ["O", "8b", 0.2486, 0.2285, 0.7352]], "relaxed_in": "r²SCAN+U (U = 2.5 eV on Fe)", "before_relaxation": {"source": "a guess, made by putting other elements into another crystal's structure, with its cell estimated from like compounds, by learned potentials and a fit to DFT's volumes", "space_group": "Cmc2_1", "cell": {"a": 5.327, "b": 12.073, "c": 5.467}, "sites": [["Ca", "4a", 0, 0.1037, 0], ["Fe", "4a", 0, 0.2471, 0.4774], ["Am", "4a", 0, 0.3895, 0.9614], ["O", "4a", 0, 0.0798, 0.4113], ["O", "4a", 0, 0.425, 0.5507], ["O", "8b", 0.2486, 0.2284, 0.731]]}}, "values": {"formation_energy_eV_per_atom": -2.693, "energy_above_hull_meV_per_atom": 76, "band_gap_eV": 0.26, "gap_is_direct": false, "least_direct_gap_eV": 0.27, "density_g_per_cm3": 7.46, "volume_Å3_per_atom": 12.81, "magnetic_order": "ferrimagnetic", "kind_of_order_is_decided_in_this_method": false, "net_moment_μB_per_formula_unit": 6.0, "formation_energy_with_spin_orbit_eV_per_atom": -2.714, "band_gap_with_spin_orbit_eV": 0.07, "dimensions_of_bonding": 3, "is_polar": true, "nearest_neighbours_Å": {"Fe–O": 1.96, "Ca–O": 2.23, "Am–O": 2.27}, "neighbours": {"Ca": "8 O at 2.23 to 2.74 Å [1 more O at 3.29 Å]", "Fe": "6 O at 1.96 to 2.17 Å [FeO₆ octahedron, uneven bonds, angles 86 to 93°]", "Am": "8 O at 2.27 to 2.74 Å [1 more O at 3.36 Å]", "O1": "1 Fe at 2.01 Å, 2 Ca at 2.23 and 2.34 Å and 2 Am at 2.74 Å", "O2": "1 Fe at 2.17 Å, 2 Am at 2.27 and 2.31 Å and 2 Ca at 2.74 Å", "O3": "2 Fe at 1.96 and 1.97 Å (165° apart), 2 Am at 2.47 and 2.65 Å and 2 Ca at 2.48 and 2.74 Å"}, "shortest_distances_of_other_pairs_Å": {"Fe–Am": 3.14, "Ca–Fe": 3.17, "Ca–Am": 3.38, "Ca–Ca": 3.73, "Am–Am": 3.85, "Fe–Fe": 3.89}, "lowest_mixture_of_other_formulas": [{"formula": "Fe5Am3O12", "space_group": "Ia-3d", "share_of_atoms": 0.536, "formation_energy_eV_per_atom": -2.369, "structure_is_by_analogy": true}, {"formula": "CaO", "space_group": "Fm-3m", "share_of_atoms": 0.286, "formation_energy_eV_per_atom": -3.293, "structure_is_from": "the Materials Project"}, {"formula": "Am7O12", "space_group": "R-3", "share_of_atoms": 0.17, "formation_energy_eV_per_atom": -3.3, "structure_is_by_analogy": true}, {"formula": "Fe", "share_of_atoms": 0.009}], "energy_above_that_mixture_meV_per_atom": 76}, "notes_on_the_results": {"notes": ["Through its 8 O, Ca shares faces with 3 Fe and 3 Am, edges with 1 Fe and 2 Am, and corners with 8 Ca, 1 Fe and 2 Am. Through its 6 O, Fe shares faces with 3 Ca and 3 Am, edges with 1 Ca and 1 Am, and corners with 1 Ca, 4 Fe (Fe–O–Fe 165°) and 1 Am. Through its 8 O, Am shares faces with 3 Ca and 3 Fe, edges with 2 Ca and 1 Fe, and corners with 2 Ca, 1 Fe and 8 Am.", "The formation energy is relative to fcc Ca, Fe's fitted energy, distorted double hcp Am (antiferromagnetic in r²SCAN, unlike the real metal) and O₂'s fitted energy.", "The relaxed crystal is itself among the listed phases, one built by analogy with a form of CaNdFeO₄.", "The lowest calculated mixture of competing phases rests on the fitted energy of Fe, with which that metal's compounds are usually off by 0.1 eV for each of its atoms, and seldom by over 0.3. Alloys and other metal-rich compounds of Fe are left out in r²SCAN+U, and one of them might lower the mixture.", "The magnetic order is undecided, since the lowest states are too close to rank with confidence.", "The gap depends on the order: in r²SCAN+U and on the same k-points, another state, with opposed spins and no net moment, has a gap that is 0.20 eV wider.", "Occupations of the d shells' natural orbitals, out of 1 for each spin, with U = 2.5 eV on Fe: Fe, majority 1.00 × 3, 0.99, 0.98 and minority 0.29, 0.27, 0.11, 0.10 × 2.", "The electrons with a U may settle in several states, and this is the lowest that a search found in this cell.", "The band gap is indirect, from the zone-boundary point k = (0, 1, 0) to Γ. Both edges of the gap belong to the majority spin. The least direct gap within one spin lies at Γ. r²SCAN puts the filled 5f levels of americium too high and the empty ones too low, so the real gap may be much wider than r²SCAN's, as it was by 1.5 to 2 eV in our tests of three dioxides. Here k is in the reciprocal axes of the conventional cell."]}, "run_times": {"relaxation_and_ground_state": ["r²SCAN+U single point, 14 runs (14 atoms, spin-polarised): from 46 s (36 k-points, light settings) to 7.3 min (48 k-points) on 4 vCPUs (Intel Xeon), summing to 38 min.", "r²SCAN+U single point, 17 runs (spin-polarised): from 28 s (28 atoms, 60 k-points, light settings) to 2.9 min (28 atoms, 100 k-points) on 16 vCPUs, summing to 26 min.", "r²SCAN+U search for the lowest filling of the orbitals, 3 runs (14 atoms, spin-polarised, light settings): from 40 s (18 k-points) to 3.4 min (3×3×3 k-mesh) on 4 vCPUs (Intel Xeon), summing to 5.8 min.", "r²SCAN+U relaxation, 4 runs (spin-polarised): from 6.0 min (14 atoms, 120 k-points, 11 steps) to 13 min (14 atoms, 240 k-points, 17 steps) on 16 vCPUs (Intel Xeon), summing to 35 min.", "r²SCAN+U single point with band energies, 3 runs (14 atoms, spin-polarised): from 56 s (200 k-points, bands at 192 k-points) to 92 s (90 k-points, bands at 17 k-points) on 16 vCPUs, summing to 3.9 min.", "r²SCAN+U+SOC single point with band energies, 2 runs (14 atoms, 90 k-points): 5.7 min (bands at 17 k-points) and 9.3 min (with a search for the band edges over many further k-points) on 16 vCPUs (Intel Xeon).", "Together these used 24 vCPU-hours."]}}